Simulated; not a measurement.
{"formula": "C12H8MnN2O4", "space_group": "C2/c", "property": "lattice thermal conductivity", "of": {"temperature_K": 300}, "method": {"name": "the phonons' Boltzmann equation with three-phonon, four-phonon and isotope scattering but none by spins, and wave-like tunnelling between branches, on forces from r²SCAN+rVV10", "program": "The DFT code, phono3py 4.13 and FourPhonon 1.3, with our own scripts for the force constants", "known_error": "In our tests near 300 K, some in PBEsol, crystals that were too anharmonic for this method or had imaginary modes came out at 0.3 to 4 times the measured value."}, "notes": ["The forces are those of the antiferromagnetic state that was calculated, at 0 K. Heat that the spins carry is left out, and so is their scattering of phonons. That scattering would lower the lattice's part, above all where the spins are disordered. In our test at 300 K, MnF₂, MnO and MnTe, and NiO and Fe₂O₃ with a U, came out at 0.7 to 1.4 times their measured conductivities, but Cr₂O₃ at 3.4 times.", "An element's sites are numbered in the order in which the structure lists them.", "Wavevectors q are in the reciprocal axes of the conventional cell.", "The remaining notes are on the crystal's structure and ground state.", "Without a U, the gap in r²SCAN+rVV10 of a compound with moments on an open d shell can be several times too narrow.", "r²SCAN+rVV10 can choose the wrong magnetic order, or give one to a crystal that really has none."], "caution": "Some of these results are doubtful; see the notes after them.", "structure": {"cell": {"a": 15.105, "b": 8.691, "c": 8.784, "beta": 115.67}, "sites": [["N", "8f", 0.0934, 0.2261, 0.1619], ["H", "8f", 0.0167, 0.1784, 0.5729], ["H", "8f", 0.0914, 0.0392, 0.8253], ["H", "8f", 0.2123, 0.2617, 0.3883], ["H", "8f", 0.2286, 0.4857, 0.9783], ["Mn", "4e", 0, 0.3836, 0.25], ["C", "8f", 0.0607, 0.1643, 0.0073], ["C", "8f", 0.1217, 0.0875, 0.9514], ["C", "8f", 0.1391, 0.3864, 0.6531], ["C", "8f", 0.1891, 0.2103, 0.2653], ["C", "8f", 0.2205, 0.0725, 0.0592], ["C", "8f", 0.2447, 0.3669, 0.7784], ["O", "8f", 0.0803, 0.4358, 0.7074], ["O", "8f", 0.1173, 0.3488, 0.5019]], "relaxed_in": "r²SCAN+rVV10", "starting_structure": "a measured one from the Crystallography Open Database"}, "values": {"conductivity_W_per_m_K": null}, "ground_state": {"method": "r²SCAN+rVV10", "program": "dft", "energy_above_hull_meV_per_atom": 212, "magnetic_order": "antiferromagnetic"}, "notes_on_the_results": {"notes": ["The conductivity isn't settled, since the calculation gives its phonons a mean width of 23.8% of their frequencies, counting none as over 100%, which is too wide for the method, whose limit is 8%. That width may be the method's error, since the crystal has stiff bonds, with phonons up to 3251 cm⁻¹, and where such bonds swing, as in a molecular ion, this method can overstate four-phonon scattering. Without four-phonon scattering, whose calculated rates are unsure once they are so high, the mean width would be 4.8%. The fitted force constants give no imaginary phonon.", "The solution itself came to 1.26 W/(m K), as a mean over directions. That and the figures below may be far off, and count as no values. In our tests, crystals that were too anharmonic mostly came out at 0.4 to 0.9 times their measured conductivities, but CuI at 4 times. The force constants were fitted to the forces in 70 randomly displaced supercells, with Born charges found by perturbation theory with PBEsol+U, on the crystal as relaxed in that, with a U of 3.9 eV on Mn.", "By direction, the solution came to 1.52 W/(m K) along a, 0.58 along b and 1.47 along c, and its principal values are 0.58, 1.36 and 1.85. The lowest lies along b.", "The heat capacity is 1.76 MJ/(m³ K). In displacements as large as classical thermal motion's, the cubic forces are 12% of the harmonic ones. The strongest bonds set that figure, which says little of a loosely held atom. Over all the modes, most of which carry little heat, the phonons' widths are on average 23.8% of their frequencies, and would be 4.8% without four-phonon scattering. Four-phonon collisions make 55% of the scattering of those that carry the heat.", "Half of the heat is carried by phonons below 68 cm⁻¹, and nine tenths below 239, in a spectrum that reaches 3251 and whose widest gap runs from 1660 to 3178. Half is carried by free paths of over 0.53 nm, in modes that hold 2.7% of the heat capacity. Half is carried by phonons that are faster than 1.7 km/s, and half by those that live longer than 0.39 ps. These medians follow whichever modes still carry the heat, so more scattering can raise them. Those figures are of the mean over directions. In the worst one, half of the heat is carried by modes that hold 1.3% of the heat capacity, and the carriers' velocities have a median component that way of 0.91 km/s, and their lifetimes a median of 0.39 ps. In the best, those are 1.7%, 1.5 km/s and 0.39 ps.", "By frequency, in steps of 50 cm⁻¹ from zero, the shares of the heat are 30, 32, 15, 9, 5, 3, 0, 0 and 2%, with 4% above 450. By branch, counted from the lowest at each wavevector, the first 6 carry 16, 10, 4, 1, 6 and 15%, and the other 156 together 49%.", "These are the 8 modes with the largest shares of the heat on this mesh of 90 wavevectors, each with its number of equivalent wavevectors, its frequency, speed and lifetime, and their joint share: branch 2 at q = (1/3, 1/5, 0), ×4, 33 cm⁻¹, 2.9 km/s, 1.0 ps, 4.2%; branch 5 at q = (1/3, 0, 0), ×2, 58 cm⁻¹, 5.5 km/s, 0.43 ps, 3.6%; branch 6 at q = (1/3, 1/5, 0), ×4, 64 cm⁻¹, 3.6 km/s, 0.44 ps, 2.9%; branch 6 at q = (0, 1/5, 1/3), ×4, 59 cm⁻¹, 2.9 km/s, 0.39 ps, 2.1%; branch 6 at q = (1/3, 1/5, 1/3), ×4, 63 cm⁻¹, 2.2 km/s, 0.93 ps, 1.9%; branch 7 at q = (1/3, 0, −1/3), ×2, 68 cm⁻¹, 3.7 km/s, 0.29 ps, 1.9%; branch 1 at q = (0, 2/5, 1/3), ×4, 31 cm⁻¹, 2.4 km/s, 0.62 ps, 1.8%; branch 1 at q = (1/3, 2/5, 0), ×4, 27 cm⁻¹, 1.9 km/s, 1.0 ps, 1.7%. The modes nearest Γ also stand for the longer waves that the mesh misses, so their shares, and those of the lowest frequencies, depend on the mesh. The four-phonon rates are sampled at random, so the lifetime and share of a mode that is scattered mostly that way can be far off.", "It would be 23% higher without four-phonon scattering, the same with one isotope of each element, and the same by relaxation times. Tunnelling between modes gives 93% of it, or 1.2 W/(m K), which is left out of the shares of the heat above. In grains of 100 nm, whose walls scatter every phonon, it is 1.26 W/(m K), or 100% as much. That includes 1.2 W/(m K) of tunnelling, which was calculated again with the walls' scattering added to the modes' widths. Of the heat in those grains, tunnelling aside, half is carried below 68 cm⁻¹ and nine tenths below 241, and the lowest three branches carry 30%. With tunnelling, the conductivity within such a grain is 1.52 W/(m K) along a, 0.58 along b and 1.47 along c. Tunnelling isn't calculated again for the mean values without four-phonon scattering and with one isotope of each element, but is held at 1.2 W/(m K).", "By the fitted force constants, the lowest optical mode at Γ is 40 cm⁻¹, with 77% of its kinetic energy on C (36% on C2 and 25% on C5) and 17% on H; and the lowest mode of the waves that double the cell, at q = (1/2, 1/2, 1/2), is 21 cm⁻¹, with 38% of its kinetic energy on C, 24% on O (15% on O2), 24% on Mn and 10% on N. Under 40 cm⁻¹ the fit can be off by tens of cm⁻¹, and can hide a weak instability. A mode can be low because its atoms are heavy, so these shares needn't show which atom is held most loosely.", "At 300 K its phonons are strongly damped. Heat then also shifts their frequencies, which is left out, and can change the value by a third or more. The widths and the four-phonon share may be too high, and the conductivity too low, since the crystal has stiff bonds, with phonons up to 3251 cm⁻¹, and where such bonds swing, as in a molecular ion, this method can overstate four-phonon scattering. Hydrogen's zero-point motion is large, and its effect on the force constants is left out. In our test, r²SCAN gave LiH 1.5 times its measured conductivity, and NaH 3 times a pressed pellet's.", "In its harmonic spectrum, by frozen waves, a mode at Γ or on the zone's boundary is too soft, beside the calculation's noise, to be sure of its frequency or that it's real.", "The remaining notes are on the crystal's structure and ground state.", "Its volume ends 7% smaller and its cell's b ends 7% shorter than in the measured structure from which it began."]}, "run_times": {"this_property": ["Drawing of randomly displaced supercells: 17 s on 4 vCPUs (AMD EPYC).", "r²SCAN+rVV10 single point, 74 runs (spin-polarised): from 16 s (162 atoms, 4 k-points) to 2.7 min (270 atoms, 6 k-points) on 16 vCPUs, summing to 58 min.", "PBEsol+U single point, 2 runs (54 atoms, spin-polarised): 15 s (3×3×3 k-mesh) and 37 s (60 k-points) on 16 vCPUs (AMD EPYC).", "PBEsol+U relaxation, 2 runs (54 atoms, spin-polarised): 19 s (18 k-points, 2 steps) and 59 s (3×3×3 k-mesh, 13 steps) on 16 vCPUs (AMD EPYC).", "PBEsol+U single point with band energies, 3 runs (54 atoms, 60 k-points, spin-polarised): from 46 s (bands at 17 k-points) to 1.7 min (bands at 69 k-points) on 16 vCPUs (AMD EPYC), summing to 3.7 min.", "PBEsol+U DFPT permittivity and Born charges with their ground state (54 atoms, 24 k-points, further k-points of its own for the field's response, spin-polarised): 83 s on 16 vCPUs (AMD EPYC).", "phono3py and FourPhonon, phonon Boltzmann transport with three-phonon scattering and randomly sampled four-phonon processes, after a fit of force constants to given forces (54 atoms, 90 three-phonon q-points): 28 min on 16 vCPUs (Intel Xeon).", "Together these used 25 vCPU-hours."]}}